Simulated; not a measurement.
{"formula": "Y2Ir5GeB2", "space_group": "P4/mbm", "property": "Mössbauer parameters", "of": {"nucleus": "193Ir"}, "method": {"name": "r²SCAN", "program": "dft", "known_error": "These runs use's own PAW data, which differ from the ground state's."}, "notes": ["Spin–orbit coupling is left out, which can move the gradients at and beside Ir. In our tests it moved some heavy elements' by next to nothing, and Bi's in Bi₂Se₃ by over half.", "Where the asymmetry is near 1, the signs and Vzz's axis say little."], "structure": {"cell": {"a": 9.42, "c": 3.242}, "sites": [["Y", "4g", 0.1766, 0.6766, 0], ["Ir", "2c", 0, 0.5, 0.5], ["Ir", "8j", 0.069, 0.2185, 0.5], ["Ge", "2a", 0, 0, 0], ["B", "4g", 0.3784, 0.8784, 0]], "relaxed_in": "r²SCAN", "starting_structure": "a calculated one from the Alexandria database"}, "values": {"sites": {"Ir1": {"isomer_shift_mm_per_s": 0.24, "quadrupole_splitting_mm_per_s": 2.52, "Vzz_1e21_V_per_m2": 14.3, "asymmetry": 0.97}, "Ir2": {"isomer_shift_mm_per_s": -0.36, "quadrupole_splitting_mm_per_s": 1.71, "Vzz_1e21_V_per_m2": 10.4, "asymmetry": 0.62, "Vzz_axis": "along c"}}, "mean_isomer_shift_mm_per_s": -0.24}, "ground_state": {"method": "r²SCAN", "program": "dft", "energy_above_hull_meV_per_atom": 78, "magnetic_order": "none"}, "notes_on_the_results": {"notes": ["The parameters are for atoms at rest. Velocities are for the γ ray of 73 keV. The splitting has the sign of eQVzz, for the ground level's tabulated quadrupole moment Q of +751 mb (Stone, IAEA, INDC(NDS)-0833, 2021). A site's number counts its element's sites in the structure's order.", "At Ir1 the asymmetry is so near 1 that the quadrupole splitting and Vzz have no sign.", "By Löwdin's projections in the DFT code, Ir1's d orbitals hold 7.89 electrons, and dxy + dx²−y² − (dxz + dyz)/2 − dz² is +0.01, with z along the axis of Vzz; Ir2's d orbitals hold 8.00 electrons, and dxy + dx²−y² − (dxz + dyz)/2 − dz² is −0.01, with z along the axis of Vzz. These counts move charge from anions to cations, so they compare only between sites with like neighbours, and to about 0.03 electron. A positive imbalance makes Vzz more positive, but uneven p orbitals, which aren't counted, often outweigh it.", "The isomer shift is against Ir metal, from the density at the nucleus by a straight line that is fitted to the measured shifts of 7 sites. So few sites make the known error itself unsure, and five of them are complex ions, which we calculated in salts of our own choice."]}, "run_times": {"this_property": ["r²SCAN single point with electric field gradients (20 atoms, 640 k-points): 2.8 min on 4 vCPUs (Intel Xeon).", "r²SCAN single point with electric field gradients on a coarser k-mesh as a check (20 atoms, 324 k-points): 22 s on 4 vCPUs (Intel Xeon).", "r²SCAN single point (20 atoms, 324 k-points): 30 s on 16 vCPUs (Intel Xeon).", "Together these used 20 vCPU-minutes."]}}